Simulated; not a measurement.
{"formula": "La2AuAl3", "space_group": "Fmmm", "property": "Mössbauer parameters", "of": {"nucleus": "197Au"}, "method": {"name": "r²SCAN", "program": "dft", "known_error": "Those of linear gold(I) were 11 to 38% too small, and those of square-planar gold(III) up to 1.9 mm/s off, most of all where the measured one is near zero."}, "notes": ["Spin–orbit coupling is left out, which can move the gradients at and beside Au. In our tests it moved some heavy elements' by next to nothing, and Bi's in Bi₂Se₃ by over half.", "The line was fitted to shifts from −1.47 to +2.45 mm/s, so one outside that range may be further off."], "structure": {"cell": {"a": 8.244, "b": 9.142, "c": 15.848}, "sites": [["La", "8f", 0.25, 0.25, 0.25], ["La", "8g", 0.2407, 0, 0], ["Au", "8i", 0, 0, 0.1685], ["Al", "8i", 0, 0, 0.3347], ["Al", "16m", 0, 0.2481, 0.4163]], "relaxed_in": "r²SCAN", "starting_structure": "a calculated one from the Alexandria database"}, "values": {"sites": {"Au": {"isomer_shift_mm_per_s": null, "quadrupole_splitting_mm_per_s": 4.86, "Vzz_1e21_V_per_m2": 45.8, "asymmetry": 0.01, "Vzz_axis": "along a"}}}, "ground_state": {"method": "r²SCAN", "program": "dft", "energy_above_hull_meV_per_atom": 48, "magnetic_order": "none"}, "notes_on_the_results": {"notes": ["The parameters are for atoms at rest. Velocities are for the γ ray of 77.3 keV. The splitting has the sign of eQVzz, for the ground level's tabulated quadrupole moment Q of +547 mb (Stone, IAEA, INDC(NDS)-0833, 2021).", "At Au the isomer shift comes out as +5.00 mm/s.", "By Löwdin's projections in the DFT code, Au's d orbitals hold 9.56 electrons, and dxy + dx²−y² − (dxz + dyz)/2 − dz² is −0.06, with z along the axis of Vzz. These counts move charge from anions to cations, so they compare only between sites with like neighbours, and to about 0.03 electron. A positive imbalance makes Vzz more positive, but uneven p orbitals, which aren't counted, often outweigh it.", "The isomer shift is against a source in Pt, from the density at the nucleus by a straight line that is fitted to the measured shifts of 12 sites. It misses those by nearly a fifth of their range, so the shift isn't given as a value.", "The remaining notes are on the crystal's structure and ground state.", "Another structure of this formula, one from Alexandria in space group P6_3/mmc, lies 10 meV per atom below the crystal."]}, "run_times": {"this_property": ["r²SCAN single point with electric field gradients (12 atoms, 720 k-points): 55 s on 4 vCPUs (Intel Xeon).", "r²SCAN single point with electric field gradients on a coarser k-mesh as a check (12 atoms, 288 k-points): 30 s on 4 vCPUs (Intel Xeon).", "r²SCAN single point (12 atoms, 288 k-points): 38 s on 4 vCPUs (AMD EPYC).", "Together these used 8.2 vCPU-minutes."]}}